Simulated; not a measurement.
{"formula": "RbUO3Br", "space_group": "P2_1/m", "property": "Bader charges", "method": {"name": "r²SCAN, with Bader's analysis of the density", "program": "our DFT code", "known_error": "In our tests on over 100 crystals, our DFT code's and VASP's mean charges of an element differed by 0.01 e in the median, and by about 0.3 e at most, in perchlorates, where our DFT code's match a calculation with all the electrons."}, "notes": ["Sites are numbered by element in the order of the structure's list, and are given only where an element's atoms differ by 0.05 e or more.", "A Bader charge is not an oxidation state: in a salt it's usually smaller, and in an alloy it also counts how the atoms share the space.", "Our own script averages the atoms' charges, and gives any maximum of the density on a bond between two like atoms of a non-metal or metalloid to those atoms.", "The values leave out spin–orbit coupling.", "The remaining notes are on the crystal's structure and ground state.", "Where empty 5f levels set the gap, that in r²SCAN can be far narrower than a hybrid functional's, and we haven't tested it against measurement.", "With spin–orbit coupling a gap in r²SCAN is usually too narrow, so it needn't be nearer the real one than the gap without."], "values": {"mean_charges_e": {"Rb": 0.89, "U": 2.96, "O": -1.05, "Br": -0.69}, "charges_of_unlike_sites_e": {"O1": -1.01, "O2": -1.15, "O3": -0.99}, "mean_basin_volumes_Å3": {"Rb": 27.6, "U": 15.3, "O": 16.6, "Br": 40.3}}, "structure": {"cell": {"a": 7.366, "b": 4.17, "c": 9.058, "beta": 104.08}, "sites": [["Rb", "2e", 0.1319, 0.25, 0.2419], ["U", "2e", 0.3943, 0.25, 0.8331], ["O", "2e", 0.1645, 0.25, 0.8765], ["O", "2e", 0.548, 0.25, 0.0823], ["O", "2e", 0.6148, 0.25, 0.7777], ["Br", "2e", 0.7575, 0.25, 0.4224]], "relaxed_in": "r²SCAN", "starting_structure": "a calculated one, made by putting other elements into a structure from the Materials Project or the Crystallography Open Database and relaxing it with the learned potential PET-OMat"}, "ground_state": {"method": "r²SCAN", "program": "our DFT code", "energy_above_hull_meV_per_atom": 0, "magnetic_order": "none"}, "run_times": {"this_property": ["Our DFT code, r²SCAN single point with Bader charges (12 atoms, 144 k-points): 53 s on 4 vCPUs (Intel Xeon)."]}}